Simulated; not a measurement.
{"formula": "C6H4N2O7U", "space_group": "C2", "property": "spin–orbit splittings at the band edges", "method": {"name": "r²SCAN with spin–orbit coupling", "program": "dft", "known_error": "In our tests on 11 semiconductors with no atom heavier than tellurium, r²SCAN's split-off energies were typically 5% under the measured ones (in Carrier and Wei, arXiv:cond-mat/0403409), while its gaps are usually too narrow, and its spin splittings have had only one test against measurement (Sakano et al., arXiv:1205.3005)."}, "notes": ["The bands, and so the gap, were made self-consistent with spin–orbit coupling, with no atom moved.", "Coordinates of k are in the reciprocal axes of the conventional cell.", "The remaining notes are on the crystal's structure and ground state.", "Another structure of this formula may hold other molecules, as an isomer does, and then isn't a form of the same compound.", "Where empty 5f levels set the gap, that in r²SCAN+rVV10 can be far narrower than a hybrid functional's, and we haven't tested it against measurement.", "With spin–orbit coupling a gap in r²SCAN+rVV10 is usually too narrow, so it needn't be nearer the real one than the gap without."], "caution": "Some of these results are doubtful; see the notes after them.", "structure": {"cell": {"a": 9.095, "b": 11.585, "c": 9.787, "beta": 102.59}, "sites": [["U", "4c", 0.2278, -0.001, 0.3372], ["C", "4c", 0.1699, 0.7157, 0.8358], ["C", "4c", 0.1817, 0.7729, 0.5308], ["C", "4c", 0.2016, 0.5405, 0.2881], ["C", "4c", 0.2077, 0.5151, 0.1501], ["C", "4c", 0.2172, 0.8311, 0.7866], ["C", "4c", 0.223, 0.8565, 0.6487], ["O", "4c", 0.0433, 0.0453, 0.342], ["O", "4c", 0.0507, 0.7121, 0.8764], ["O", "4c", 0.0873, 0.4499, 0.66], ["O", "4c", 0.1392, 0.8881, 0.1297], ["O", "4c", 0.1626, 0.8134, 0.409], ["O", "4c", 0.1646, 0.6681, 0.5555], ["O", "4c", 0.2384, 0.1321, 0.1609], ["N", "4c", 0.2407, 0.4623, 0.3885], ["N", "4c", 0.2474, 0.9125, 0.8859], ["H", "4c", 0.0683, 0.8223, 0.1229], ["H", "4c", 0.1809, 0.8928, 0.0443], ["H", "4c", 0.1672, 0.6249, 0.3166], ["H", "4c", 0.1774, 0.5794, 0.0682]], "relaxed_in": "r²SCAN+rVV10", "starting_structure": "a measured one from the Crystallography Open Database"}, "values": {"r²SCAN_gap_without_the_coupling_eV": 2.53, "r²SCAN_gap_with_the_coupling_eV": 2.27, "valence_top_at": "near k = (0.79, 0, −0.35)", "conduction_bottom_at": "near k = (0.67, 0, 0.23)", "valence_spin_splitting_meV": 53, "valence_spin_splitting_coefficient_α_eV_Å": 0.15, "conduction_spin_splitting_meV": 15}, "ground_state": {"method": "r²SCAN+rVV10", "program": "dft", "energy_above_hull_meV_per_atom": 192, "magnetic_order": "none"}, "notes_on_the_results": {"notes": ["r²SCAN's gap with the coupling, 2.27 eV, is well under HSE06's with spin–orbit coupling, 4.00, which can make the spin splittings many times too large.", "Without the coupling, neither edge is a threefold level that lies clear of the other bands, so no split-off energy is given.", "Spins at the valence edge: the next level's spin isn't opposed to the edge's. The edge and the nearest level with an opposed spin lie 53 meV apart. The edge lies 0.157 Å⁻¹ from the zone-boundary point k = (0, 1, 0.5), where time reversal makes them meet, and 14 meV higher than the band there. Near that point they part by 2αk, with a linear coefficient α of 0.15 eV Å roughly along [1 0 0] and next to nothing across it. The spins keep mostly to one axis, along [1 0 0]. Their component along it makes up 99% of their squared length, with each direction of k weighted by its splitting squared. Rashba's pattern makes up 0% of the spins' squared length, with the same weights.", "Spins at the conduction edge: the band's two branches lie 15 meV apart, with their spins roughly along [1 0 0]. The edge is a valley away from the k-points at which time reversal makes them meet, so it has no linear coefficient.", "The remaining notes are on the crystal's structure and ground state.", "Another structure of this formula, a measured one (COD 4503522) in space group P2_12_12_1, lies 25 meV per atom below the crystal."]}, "run_times": {"this_property": ["r²SCAN single point (40 atoms, 18 k-points): 35 s on 4 vCPUs (AMD EPYC).", "r²SCAN single point (40 atoms, 100 k-points): 39 s on 16 vCPUs (AMD EPYC).", "r²SCAN single point with band energies, 2 runs (40 atoms, 18 k-points): 25 s (bands at 33 k-points) and 39 s (bands at 56 k-points) on 16 vCPUs (AMD EPYC).", "r²SCAN+SOC single point with band energies (40 atoms, 18 k-points, with a search for the band edges over many further k-points): 26 min on 16 vCPUs (AMD EPYC).", "Together these used 7.6 vCPU-hours."]}}